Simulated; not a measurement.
{"formula": "ZnCr2S4", "space_group": "Fd-3m", "property": "infrared spectrum", "method": {"name": "PBEsol+U (U = 2.8 eV on Cr), from the harmonic vibrations at Γ and the Born charges", "program": "dft", "known_error": "In our tests of r²SCAN on 200 measured infrared and Raman lines of 41 crystals, half of the frequencies were within 1.6% and nine in ten within 7%, soft ones worst, but no intensity was compared with a measurement; none of those tests was in PBEsol+U."}, "notes": ["By symmetry, the optical modes are A1g + Eg + 3T2g, seen in Raman spectra alone; 4T1u, seen in infrared spectra alone; and 2A2u + 2Eu + T1g + 2T2u, seen in neither.", "The lines are at their harmonic, transverse frequencies. Stability away from Γ wasn't calculated. Only some are described one by one, mostly the strongest. Intensities are areas, averaged over directions and for a mole of the formula as it's written. A relative one has the largest as 100, and is null where symmetry forbids the line. Only the main shares of the kinetic energy are given. A line with no motion named may still stretch bonds.", "The remaining notes are on the crystal's structure and ground state.", "r²SCAN can choose the wrong magnetic order, or give one to a crystal that really has none."], "caution": "The crystal's structure or ground state is in some doubt; see the notes after the results.", "values": {"infrared_active_lines": 4, "strongest_line_cm-1": 347, "its_intensity_km_per_mol": 960, "total_intensity_km_per_mol": 1481, "highest_polar_longitudinal_frequency_cm-1": 391, "lines": [{"frequency_cm-1": 126, "symmetry": "T1u", "relative_intensity": 5, "raman_active": false, "kinetic_energy": "Zn 51%, S 25%, Cr 24%"}, {"frequency_cm-1": 248, "symmetry": "T1u", "relative_intensity": 10, "raman_active": false, "kinetic_energy": "Cr 49%, S 26%, Zn 25%", "motion": "stretches Zn–S"}, {"frequency_cm-1": 347, "symmetry": "T1u", "relative_intensity": 100, "raman_active": false, "kinetic_energy": "Cr 54%, S 46%", "motion": "stretches Cr–S"}, {"frequency_cm-1": 378, "symmetry": "T1u", "relative_intensity": 39, "raman_active": false, "kinetic_energy": "S 60%, Cr 39%", "motion": "stretches Cr–S"}, {"frequency_cm-1": 379, "symmetry": "A2u", "relative_intensity": null, "raman_active": false, "kinetic_energy": "S 68%, Cr 32%", "motion": "stretches Cr–S"}], "all_absorbing_lines_cm-1": [126, 248, 347, 378], "their_relative_intensities": [5, 10, 100, 39]}, "structure": {"origin_choice": 2, "cell": {"a": 10.002}, "sites": [["Zn", "8a", 0.125, 0.125, 0.125], ["Cr", "16d", 0.5, 0.5, 0.5], ["S", "32e", 0.2596, 0.2596, 0.2596]], "relaxed_in": "r²SCAN", "starting_structure": "a measured one from the Crystallography Open Database"}, "ground_state": {"method": "r²SCAN", "program": "dft", "energy_above_hull_meV_per_atom": 0, "magnetic_order": "ferromagnetic"}, "notes_on_the_results": {"notes": ["Perturbation theory here doesn't take r²SCAN with spin, so the crystal was relaxed again in PBEsol+U, with a U of 2.8 eV on Cr. These results are for that crystal, and the structure that is given is the one from which it began. The new cell is 1.4% smaller, and its gap on the k-mesh is 1.00 eV.", "The Born charges, as means over directions and each element's atoms, are 2.12 for Zn, 1.90 for Cr and −1.48 for S. A flat surface's strongest phonon polariton, at which the permittivity is −1, lies at 389 cm⁻¹.", "The remaining notes are on the crystal's structure and ground state.", "Without a U, the gap in r²SCAN of a compound with moments on an open d shell can be several times too narrow."]}, "run_times": {"this_property": ["PBEsol+U single point, 2 runs (14 atoms, spin-polarised): 8 s (4×4×4 k-mesh) and 25 s (6×6×6 k-mesh) on 4 vCPUs (Intel Xeon).", "PBEsol+U relaxation (14 atoms, 4×4×4 k-mesh, spin-polarised, 4 steps): 30 s on 4 vCPUs (Intel Xeon).", "PBEsol+U single point with band energies, 2 runs (14 atoms, 6×6×6 k-mesh, spin-polarised): 21 s (bands at 2 k-points) and 27 s (bands at 20 k-points) on 4 vCPUs (Intel Xeon).", "PBEsol+U DFPT Γ-point phonons, permittivity and Born charges with their ground state (14 atoms, 5×5×5 k-mesh, 8×8×8 k-mesh for the field's response in a reduced basis, spin-polarised): 3.4 min on 16 vCPUs (AMD EPYC).", "Together these used 62 vCPU-minutes."]}}